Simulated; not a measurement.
{"property": "capture of carriers at a defect's level", "host": "monoclinic HfO₂", "formula": "HfO2", "space_group": "P2_1/c", "defect": "Sn on a site of Hf next to a vacancy of O", "symbol": "Sn_Hf–v_O", "level": "(+1/0)", "lies_on": "site 2 of O's 2 kinds (3 Hf at a mean 2.08 Å in the crystal)", "series": ["Capture at the levels of Sn_Hf–v_O in monoclinic HfO₂", "Capture at the (+1/0) level of Sn_Hf in monoclinic HfO₂, alone and with a neighbouring defect", "Capture at the (+1/0) level of v_O in monoclinic HfO₂, alone and with a neighbouring defect"], "method": "Every value is calculated by DFT, and not measured, in our plane-wave PAW DFT code. Each is under its method's name: the screened hybrid HSE06; DD-r²SCAN, which is r²SCAN with a share of 1/ε∞ = 0.22 of unscreened exact exchange; the middle-range hybrid HISS; or plain r²SCAN, whose gap is too narrow. The cell has 144 sites, on r²SCAN's lattice, with one mean-value k-point and smooth cutoffs centred on 510 eV (HSE06 and HISS) and 540 eV (DD-r²SCAN and r²SCAN). Each charge's start came from a search of many sites, shapes and spins in r²SCAN and HSE06, on an earlier build. HSE06 relaxed those starts. To find two states that a downhill path joins, one charge's structure is then given the other charge and relaxed. Each method relaxed both states at those spins, and followed each along the line through the minima, with closed shells kept unpolarised. Lower electronic states were searched for at both minima's structures, and not at the other points. The points take a looser SCF tolerance than the default, which moved a test's energy by under 0.2 meV. Where the carrier leaves its orbital on the defect, the difference of the two curves is extended as a straight line. Levels have Kumagai and Oba's correction (Phys. Rev. B 89, 195205), and count from that method's own band edges. The ions beyond the cell are added, as a second vibration that a point charge displaces, to the relaxation energies, Huang–Rhys factors, light, barriers and cross-sections. Cross-sections follow Alkauskas, Yan and Van de Walle (Phys. Rev. B 90, 075202), on each method's anharmonic curves. All take HSE06's electron–phonon coupling with the bands within 26 meV of the edge, uncorrected for the cell's charge, and a point charge's Sommerfeld factor at HSE06's harmonic mean mass. That analysis is by our own code. There is no spin–orbit coupling, dispersion term, vibrational entropy or narrowing of the gap by vibrations.", "lab_check": {"result": "This kind missed most of the marks that were set before it was compared with measurements. Only its levels passed. The figures are HSE06's, mostly for Si, Ge and GaN, and no gate oxide or silicon nitride was checked.", "levels": "Passed in HSE06 and DD-r²SCAN, and missed in the other two. 55 of 57 were found, and missed by 0.13 eV on average (10% of the gap), and by up to 0.67. DD-r²SCAN's missed by 0.13, HISS's by 0.18 and r²SCAN's by 0.28. Differences within a host missed by 0.14 eV, which is 90% of their mean size, though those over 0.2 eV had the right sign in 93% of pairs. The only three in oxides (Ga₂O₃ and ZnO) were all about 0.4 eV too shallow (34 to 71% of their depth). HSE06's gaps of GaN and AlN are 8% too narrow, and the other hybrids' 5 to 16% too wide. Oxides' gaps may be further off.", "relaxation_energies": "Missed. 20 were too large by 0.17 eV on average (53% of the measured mean), as an offset and not a factor, and the other hybrids' were larger still. In GaN about 0.07 eV of that comes from how the measured ones are defined. Changes within a host were good to 28%, and those over 0.1 eV had the right sign in 96% of pairs. Ten phonon energies were 37% too low, largely as they leave out the ions beyond the cell.", "light": "Missed. All 16 energies were too low, by 0.45 eV on average (17%; DD-r²SCAN's missed by 12% and HISS's by 11%) and by up to 1.3 in ZnO, though changes over 0.2 eV within a host all had the right sign. Ten widths in GaN were within 11% on average, but their order was unreliable.", "cross_sections": "Missed badly. 30 of 44 got a value. The 16 that release under three times their relaxation energy were off by a median factor of 10, and by up to 10⁵. The other 14 were off by a median factor of about 6,000, and by up to 10¹⁰ or more, nearly all too low, as were all 7 at attractive centres.", "barriers": "Missed. The cross-sections' own had a value for only 11, which missed by 0.02 eV on average, or as much as their size. Of the 16 classical barriers on the curves, 8 were under 0.1 eV, and the rest were 0.12 to 2.3 eV. So a high barrier or a small cross-section here doesn't show that the real capture is slow."}, "known_error": "A random sample, of 69 levels of 25 defects, was repeated in HSE06 in a cell about twice as large, at one k-point. In gaps over 2 eV the levels moved by 0.3% of the gap on average, the relaxation energies by 1.5% of their mean and the barriers by 5% of theirs. In narrower gaps those were 1.3%, 7% and 27%, the last mostly in a few cases. Cross-sections typically moved under twofold, but at worst by over 10⁵ (in Ge). By the later, fuller set of those repeats, about one in nine distances between the minima, and one in seven Huang–Rhys factors, moved by 10% or more. Searching 26 crossings in all coordinates changed their barriers by about 20% of their mean, and lowered 5 by over 0.1 eV. In a small cell, VASP's HSE06 repeated 172 sums of the two relaxation energies to 0.3% of their mean in the wider gaps, and to 0.5% in the narrower. In one more it ended in another electronic state, and was 55% higher. A barrier that rests on an extended curve is rough. Searching 61 defects again, with three times the random moves, found a lower state at 7 of their 183 stable charges (4%).", "definitions": "Q is the mass-weighted distance along the straight line from the higher charge's minimum (x = 0) to the lower's (x = 1). A charge's relaxation energy is its energy at the other's structure above its own minimum. Its phonon energy is from the cell's curvature along Q about that minimum, and its Huang–Rhys factor counts the phonons in its relaxation. A barrier on the curves is the least classical energy at which the two states meet, with the carrier at its band's edge. Tunnelling or a crossing off the line can make a real activation energy far lower, and a repulsive centre's field adds to it. Marcus's is (released − λ)²/4λ, for the mean relaxation energy λ, where the two are within twofold. A capture is inverted if it releases more than the final charge's relaxation energy. Light's energies are vertical ones, between the level and that band's edge. They're given where they lie in the gap and both charges keep the carrier on the defect, and don't show that it glows. A width is at half height, for a Gaussian. It takes one vibration along the line for all those in the cell, and so is narrower than they would give wherever soft and stiff ones both take part. A cross-section is for direct capture by many phonons alone, into one final structure, and is the coefficient over √(3kT/m), with the density-of-states mass. It leaves out capture through excited or hydrogen-like states, other vibrations, Auger capture and light, so a real one can be far larger. The carrier is taken to be in its band, though many oxides trap holes by themselves. A host's atom between the sites, with an empty site beside it, has sometimes just swung aside by about 1 Å, with its bonds whole. A small v is a vacancy.", "notes_with_values_in_HSE06_unless_they_name_another_method": ["In this host HSE06 traps a hole with no defect, about 0.11 eV from its band's edge. So a defect binds one only by as much as its level is deeper than that.", "Some of these results are doubtful; see the notes after them."], "band_gap_eV": {"HSE06": 5.72, "DD-r²SCAN": 6.58, "HISS": 6.58, "r²SCAN": 4.59}, "level_above_valence_band_eV": {"HSE06": 2.75, "DD-r²SCAN": 3.27, "HISS": 3.4, "r²SCAN": 2.0}, "distance_between_the_minima_u½Å": {"HSE06": 4.7, "DD-r²SCAN": 4.64, "HISS": 4.68, "r²SCAN": 4.83}, "longest_move_of_an_atom_Å": {"HSE06": 0.38, "DD-r²SCAN": 0.37, "HISS": 0.37, "r²SCAN": 0.39}, "part_of_each_relaxation_energy_from_ions_beyond_the_cell_eV": 0.28, "states": [{"charge": 1, "net_spin_μB": 1, "structure_in_HSE06": "One Sn lies on a 7-fold site of Hf, with 6 O at 2.06 to 2.33 Å. A 3-fold site of O is empty, 2.00 Å from the Sn.", "relaxation_energy_eV": {"HSE06": 1.37, "DD-r²SCAN": 1.42, "HISS": 1.5, "r²SCAN": 1.29}, "phonon_energy_meV": {"HSE06": 22, "DD-r²SCAN": 22, "HISS": 23, "r²SCAN": 21}, "Huang_Rhys_factor": {"HSE06": 54.0, "DD-r²SCAN": 54.0, "HISS": 57.0, "r²SCAN": 52.0}}, {"charge": 0, "net_spin_μB": 0, "structure_in_HSE06": "One Sn lies 0.43 Å from a 7-fold site of Hf, with 5 O at 2.11 to 2.34 Å. A 3-fold site of O is empty, 1.62 Å from the Sn.", "relaxation_energy_eV": {"HSE06": 1.36, "DD-r²SCAN": 1.4, "HISS": 1.48, "r²SCAN": 1.27}, "phonon_energy_meV": {"HSE06": 21, "DD-r²SCAN": 22, "HISS": 23, "r²SCAN": 20}, "Huang_Rhys_factor": {"HSE06": 54.0, "DD-r²SCAN": 55.0, "HISS": 56.0, "r²SCAN": 53.0}}], "electron_capture": {"reaction": "Sn_Hf–v_O(+1) + e⁻ → Sn_Hf–v_O(0)", "centre": "attractive", "energy_released_eV": {"HSE06": 2.97, "DD-r²SCAN": 3.31, "HISS": 3.18, "r²SCAN": 2.58}, "Marcus's_barrier_eV": {"HSE06": 0.47, "DD-r²SCAN": 0.64, "HISS": 0.48, "r²SCAN": 0.33}, "emitted_light_eV": {"HSE06": 1.61, "DD-r²SCAN": 1.91, "HISS": 1.7, "r²SCAN": 1.31}, "its_width_at_0_K_eV": {"HSE06": 0.49, "DD-r²SCAN": 0.49, "HISS": 0.5, "r²SCAN": 0.47}, "absorbed_light_that_frees_the_carrier_eV": {"HSE06": 4.34, "DD-r²SCAN": 4.73, "HISS": 4.67, "r²SCAN": 3.87}, "doubts_on_the_cross_section": "An attractive centre often captures much faster through its hydrogen-like states.", "direct_multiphonon_cross_section_at_300_K_cm²": {"HSE06": 1.7e-19, "DD-r²SCAN": 1.2e-21, "HISS": 8e-20, "r²SCAN": 8.9e-18}, "its_range_among_the_hybrids_in_decades": 2.2, "in_HSE06": {"coupling_eV_per_u½Å": 0.028, "coupling_taken_at": "Sn_Hf–v_O(0)", "Sommerfeld_factor_at_300_K": 10.0, "coefficient_at_300_K_cm³_per_s": 1.6e-12, "cross_section_cm²": {"150 K": 1.9e-20, "450 K": 1.4e-18}, "its_activation_energy_near_300_K_eV": 0.12}}, "hole_capture": {"reaction": "Sn_Hf–v_O(0) + h⁺ → Sn_Hf–v_O(+1)", "centre": "neutral", "energy_released_eV": {"HSE06": 2.75, "DD-r²SCAN": 3.27, "HISS": 3.4, "r²SCAN": 2.0}, "Marcus's_barrier_eV": {"HSE06": 0.35, "DD-r²SCAN": 0.61, "HISS": 0.61, "r²SCAN": 0.1}, "emitted_light_eV": {"HSE06": 1.38, "DD-r²SCAN": 1.85, "HISS": 1.9, "r²SCAN": 0.72}, "its_width_at_0_K_eV": {"HSE06": 0.49, "DD-r²SCAN": 0.5, "HISS": 0.51, "r²SCAN": 0.47}, "absorbed_light_that_frees_the_carrier_eV": {"HSE06": 4.11, "DD-r²SCAN": 4.67, "HISS": 4.88, "r²SCAN": 3.27}, "direct_multiphonon_cross_section_at_300_K_cm²": {"HSE06": 5.2e-20, "DD-r²SCAN": 3.8e-23, "HISS": 3.2e-23, "r²SCAN": 1e-16}, "its_range_among_the_hybrids_in_decades": 3.2, "in_HSE06": {"coupling_eV_per_u½Å": 0.0057, "coupling_taken_at": "Sn_Hf–v_O(+1)", "Sommerfeld_factor_at_300_K": 1.0, "coefficient_at_300_K_cm³_per_s": 3.4e-13, "cross_section_cm²": {"150 K": 5.8e-21, "450 K": 3.4e-19}, "its_activation_energy_near_300_K_eV": 0.11}}, "agreement_between_methods": {"the_level_lies": {"in the gap's lower half": "HSE06, DD-r²SCAN and r²SCAN", "in the gap's upper half": "HISS"}, "the_lower_barrier_on_the_curves_is": {"the hole's": "HSE06, DD-r²SCAN and r²SCAN", "the electron's": "HISS"}, "the_electron's_capture_is": {"inverted": "HSE06, DD-r²SCAN, HISS and r²SCAN"}, "the_hole's_capture_is": {"inverted": "HSE06, DD-r²SCAN, HISS and r²SCAN"}, "range_of_λ_among_the_hybrids_as_percent_of_its_mean": 9}, "atoms_in_HSE06": {"orbital_that_takes_the_carrier": "By Löwdin's projections at x = 0.5 and one k-point, which can make like atoms differ, it has 42% on Sn1 (mostly s), 9% on O4 (mostly p), 7% on O1 (mostly p), 7% on O3 (mostly p), 6% on Hf2 (mostly d) and 6% on Hf1 (mostly d), and 2% on the half of the atoms that is furthest from the defect.", "bonds_and_near_distances_that_change_most_Å_from_+1_to_0": ["O7–Sn1 2.327 → 2.773", "Hf1–Sn1 4.036 → 3.632", "Hf2–Sn1 3.370 → 3.076", "O2–Sn1 2.123 → 2.340", "O3–Sn1 2.166 → 2.265", "Hf3–O7 2.215 → 2.138", "O6–Sn1 2.260 → 2.335", "O4–Sn1 2.167 → 2.234", "Hf2–Hf1 3.722 → 3.658"], "shortest_distances_between_a_vacancy's_neighbours_Å": ["Hf–Sn 3.37 → 3.08 (3.31 in the perfect crystal)", "Hf–Hf 3.72 → 3.66 (3.41 in the perfect crystal)", "Hf–Sn 4.04 → 3.63 (3.91 in the perfect crystal)"], "columns": "atom | place at x = 0, in Å from the defect's middle | move to x = 1, in Å | moments at x = 0 and 1, in μB | Bader charges likewise", "nearest_atoms": ["Sn1 | -0.84 0.52 -0.12 | 0.32 -0.19 0.08 | 0.38 0.00 | 2.02 1.51", "O1 | 0.30 2.07 -0.87 | -0.04 0.05 0.02 | 0.08 0.00 | -1.34 -1.35", "O2 | -2.39 1.64 0.81 | 0.08 -0.05 -0.01 | 0.00 0.00 | -1.39 -1.39", "O3 | -1.58 -0.92 -1.57 | -0.01 -0.01 -0.03 | 0.08 0.00 | -1.36 -1.38", "O4 | -0.09 1.20 1.79 | 0.02 0.03 0.16 | 0.11 0.00 | -1.34 -1.35", "Hf1 | 2.11 -2.18 -0.67 | -0.04 0.04 0.02 | 0.06 0.00 | 2.73 2.71", "O5 | 2.87 -0.98 0.95 | 0.07 -0.01 0.03 | 0.02 0.00 | -1.44 -1.44", "O6 | -1.98 -1.03 1.06 | -0.03 -0.05 0.01 | 0.04 0.00 | -1.39 -1.39", "Hf2 | 1.62 0.20 2.15 | 0.00 -0.02 0.00 | 0.06 0.00 | 2.72 2.69", "O7 | -2.02 1.61 -1.81 | -0.06 0.07 -0.10 | 0.00 0.00 | -1.39 -1.38", "O8 | 1.22 -1.28 -2.35 | 0.01 -0.04 -0.05 | 0.02 0.00 | -1.38 -1.38", "O9 | 0.28 -3.02 -0.78 | -0.01 -0.01 -0.02 | 0.01 0.00 | -1.37 -1.37", "O10 | 0.43 -1.38 2.67 | 0.00 -0.02 0.01 | 0.01 0.00 | -1.37 -1.38", "Hf3 | -3.08 3.13 -0.59 | 0.05 -0.06 0.00 | 0.00 0.00 | 2.78 2.79"]}, "curves_in_HSE06": {"columns": "x | Q in u½Å | the cell's energy in eV above its own minimum, of Sn_Hf–v_O(+1) | of Sn_Hf–v_O(0). Brackets mark a point that the curve leaves out, as one charge's electrons are changing their state there or before it, and a dash one that wasn't obtained.", "points": ["-1.22 | -5.72 | 2.656 | (5.595)", "-0.95 | -4.45 | 1.446 | 4.143", "-0.66 | -3.11 | 0.636 | 2.939", "-0.35 | -1.63 | 0.161 | 1.924", "0.00 | 0.00 | 0.000 | 1.075", "0.25 | 1.18 | 0.074 | 0.618", "0.50 | 2.35 | 0.285 | 0.282", "0.75 | 3.53 | 0.625 | 0.072", "1.00 | 4.70 | 1.089 | 0.000", "1.35 | 6.35 | 1.937 | 0.151", "1.69 | 7.96 | 2.967 | 0.610", "2.04 | 9.60 | (4.108) | 1.405", "2.41 | 11.31 | – | 2.602"]}, "host_crystal": {"primitive_cell_Å": ["5.1136 0.0000 -0.0068", "0.0000 5.1816 0.0000", "-0.8647 0.0000 5.2237"], "supercell_matrix": [[-1, 2, -1], [1, 2, 1], [2, -1, -1]], "nearest_image_Å": 12.4, "means_over_directions_in_r²SCAN": {"optical_permittivity": 4.55, "static_permittivity": 17.6, "mean_longitudinal_optical_phonon_meV": 83}, "masses_of_one_band_and_valley_in_HSE06": {"electron": {"density_of_states": 1.6, "harmonic_mean": 1.3}, "hole": {"density_of_states": 3.1, "harmonic_mean": 2.7}}}, "notes_on_the_results": {"notes_with_values_in_HSE06_unless_they_name_another_method": ["Sn_Hf–v_O(+1) is never the lowest charge (a negative U), by at least 0.28 eV: +2 and 0 are equal at 3.04 eV from the valence band's edge."]}, "run_times": ["HSE06 relaxation and search for lower electronic states in our DFT code, 3 runs (143 atoms): 34 to 40 s each on one H200.", "HSE06 in our DFT code: both charges' relaxations, the points of both curves, and the searches for lower electronic states (143 atoms): 208 s on one H200.", "HSE06 relaxation of the perfect supercell, and band edges in the primitive cell, in our DFT code (144 atoms): 19 s on one H200.", "HSE06 electron–phonon couplings with the band edges in our DFT code (143 atoms): 151 s on one H200.", "DD-r²SCAN in our DFT code: both charges' relaxations, the points of both curves, and the searches for lower electronic states (143 atoms): 285 s on one H200.", "DD-r²SCAN relaxation of the perfect supercell, and band edges in the primitive cell, in our DFT code (144 atoms): 17 s on one H200.", "HISS in our DFT code: both charges' relaxations, the points of both curves, and the searches for lower electronic states (143 atoms): 344 s on one H200.", "HISS relaxation of the perfect supercell, and band edges in the primitive cell, in our DFT code (144 atoms): 49 s on one H200.", "r²SCAN in our DFT code: both charges' relaxations, the points of both curves, and the searches for lower electronic states (143 atoms): 920 s on 32 vCPUs (AMD EPYC).", "r²SCAN relaxation of the perfect supercell, and band edges in the primitive cell, in our DFT code (144 atoms): 20 s on 32 vCPUs (AMD EPYC)."]}